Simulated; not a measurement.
{"step": "cyclo[CH2CH2CH2CH2CH2CH2]* → cyclo[CH2CH2CH2CH2CH2CH]* + H*", "face": "RuAl(100)", "about": "Part of a network of reactions for the thermal atomic layer deposition of RuAl on itself. The slab was cut from the crystal at rev-vdW-DF2's lattice (a = 2.993 Å), and is 8.8 Å thick, with its lowest 57% of atoms held and Al outermost. In rev-vdW-DF2 it had the lowest surface energy of 8 endings of 5 low-index faces that aren't polar, each in its smallest cell, at chemical potentials midway between those of the film's equilibria with its two neighbouring solids. In rev-vdW-DF2's tests of this slab with Cl, CO and an adatom, a finer k-mesh than the energies' moved an energy of adsorption by up to 0.02 eV (0.9%), a wider cell (where the site was the same) by 0.02 eV (0.9%), and more held layers by 0.02 eV (1.2%), where the percentages are of those energies' mean size.", "method": "Plane-wave PAW DFT in our DFT code. rev-vdW-DF2 made the structures and vibrations, from starts that learned potentials proposed, and r²SCAN+rVV10, optB88-vdW and RPBE are single points on those structures. optB88-vdW is close kin to rev-vdW-DF2, so their agreement shows little, and RPBE has no dispersion, so it binds large fragments too weakly. A star marks what is adsorbed. Each fragment is alone in its cell on a clean face, where a film that grows is crowded and rough. Energies are electronic, with no zero-point energy unless they say so. The slab is Al48Ru36, with its lowest 48 atoms held, in a cell of 1.07 nm² by 27.5 Å, with a dipole correction. Its k-mesh is 2×2 shifted for structures and 3×3 for energies, which are extrapolated from a Gaussian smearing of 0.2 eV. Each energy had a search for lower electronic states. rev-vdW-DF2's also tested for a magnet, and the other methods have spin only where it found one. Wavenumbers are with the slab held still, so by the reduced mass the stretch of a bond to one of its atoms is too low, by up to about half where that atom is much the lighter. Reactants and products are each at their lowest found, and apart, from runs that aren't among those timed here. Free molecules and solids were relaxed in rev-vdW-DF2 too, in cells and meshes of their own, and each method has one cutoff for them and the slab. Atoms count as bonded within 1.22 times the sum of their covalent radii plus 0.1 Å, and hollows of different stacking aren't told apart.", "search": "The learned potential PET-MAD began 18 scans and 40 guesses with the bonds half made, and refined the lowest, which it also tried at 24 other places. Another learned potential climbed from 32 copies of the lowest tops. DFT tried 3 of the lowest paths, and a lower one may exist. Moves between sites and conformers are taken to be faster than the step. One calculator jumped between all these structures, which is the likely cause of any warning on its trajectory's energy.", "known_errors": ["Against 15 barriers of small molecules on Ru, Rh, Ir and NiAl, derived from measurements (three are those of functionals that match molecular beams, one of them RPBE), the mean absolute error was 0.41 eV (46% of the mean size) in rev-vdW-DF2, 0.50 (55%) in r²SCAN+rVV10, 0.35 (39%) in optB88-vdW and 0.16 (18%) in RPBE. On average rev-vdW-DF2 put the 7 from the gas 0.56 eV (77%) too low, the 5 splittings on the surface 0.29 eV (31%) too low and the 3 recombinations 0.28 eV (22%) too high. In rev-vdW-DF2, 29 differences between them of over 0.2 eV (0.87 on average) were 58% off, and 86% had the right sign. So rev-vdW-DF2 missed our pass mark (0.2 eV and 25%, with differences under 50% off and 85% right in sign). RPBE met it. Trends between faces are barely tested. No measured case had a halogen, a precursor or a large ligand, or was on Mo or a silicide.", "A random 162 steps were searched again on PET-MAD alone, about three times as hard and from another seed. In rev-vdW-DF2 its top was over 0.1 eV lower (about 14% of a typical barrier) in 24, and that much higher in 11. Only 10 of the lower ones were converged saddles that lead to the products, and those were at most 0.5 eV lower.", "As a test of the program alone, VASP made r²SCAN+rVV10 single points on the same structures for 1099 steps of smaller fragments without spin. Its barriers differed from our DFT code's by a mean 0.004 eV (0.6% of their mean size), and by at most 0.03."], "outcome": "The top is a saddle that was converged on DFT's forces, with a negative curvature along its mode. DFT relaxations from its two sides gave the structures before and after it. Those could stop at 0.05 eV/Å, so either may be a shelf and no true minimum.", "top_above_the_reactants_eV": {"rev-vdW-DF2": 1.4, "r²SCAN+rVV10": 1.42, "optB88-vdW": 1.5, "RPBE": 1.66, "range": "0.26 eV, 17% of their mean size (0.10 eV without RPBE)"}, "top_above_the_free_molecule_eV": {"rev-vdW-DF2": 0.97, "r²SCAN+rVV10": 0.99, "optB88-vdW": 0.98, "RPBE": 1.82, "range": "0.85 eV, 71% of their mean size (0.02 eV without RPBE)", "signs": "agree"}, "reaction_energy_eV": {"rev-vdW-DF2": 0.1, "r²SCAN+rVV10": 0.31, "optB88-vdW": 0.03, "RPBE": 0.21, "range": "0.28 eV, 172% of their mean size (0.28 eV without RPBE)", "signs": "too near zero to tell"}, "rates": {"about": "By transition-state theory, at kT/h over the highest in free energy of the top and the two sides, with no tunnelling, diffusion or count of equivalent paths. Where two fragments meet, a constant is per site, and is to be multiplied by both coverages. The adsorbate's atoms vibrate harmonically on a rigid slab, with imaginary modes and those under 50 cm⁻¹ raised to that, which understates the entropy of what is loosely bound.", "°C": [200, 300, 400], "forward": {"rev-vdW-DF2_zero_point_change_to_the_top_eV": -0.16, "rev-vdW-DF2_prefactor_over_the_top_at_300_°C_per_s": "6.9e+11", "log10_rate_constant_per_s": {"rev-vdW-DF2": [-1.4, 1.0, 2.6], "r²SCAN+rVV10": [-1.6, 0.8, 2.5], "optB88-vdW": [-2.4, 0.1, 1.9], "RPBE": [-4.1, -1.3, 0.7], "range": [2.7, 2.3, 1.9], "range_without_RPBE": [1.0, 0.9, 0.7]}}, "backward": {"rev-vdW-DF2_zero_point_change_to_the_top_eV": -0.01, "rev-vdW-DF2_prefactor_over_the_top_at_300_°C_per_s": "9.2e+12", "log10_rate_constant_per_s": {"rev-vdW-DF2": [-0.9, 1.6, 3.3], "r²SCAN+rVV10": [1.3, 3.3, 4.8], "optB88-vdW": [-2.6, 0.1, 2.0], "RPBE": [-2.3, 0.4, 2.3], "range": [3.9, 3.2, 2.8], "range_without_RPBE": [3.9, 3.2, 2.8]}}, "from_the_gas": {"about": "Of an ideal gas that is trapped at every collision, and then either leaves or takes this step, on 15 sites a nm².", "collisions_per_site_and_s_at_10_Pa": [8800.0, 8000.0, 7400.0], "log10_chance_per_collision": {"rev-vdW-DF2": [-12.2, -10.5, -9.3], "r²SCAN+rVV10": [-12.4, -10.7, -9.4], "optB88-vdW": [-12.3, -10.6, -9.3], "RPBE": [-21.3, -18.0, -15.6], "range": [9.1, 7.5, 6.3], "range_without_RPBE": [0.2, 0.2, 0.1]}}}, "in_rev-vdW-DF2": {"apart": {"cyclo[CH2CH2CH2CH2CH2CH2]*": "no bond to the slab", "cyclo[CH2CH2CH2CH2CH2CH]*": "C to 1 Al", "H*": "H to 1 Al"}, "along_the_path": {"before": {"eV_against_the_top_on_the_structures_mesh": -1.38, "parting_C1–H2_Å": 1.1, "bonded": "no bond to the slab"}, "top": {"eV_against_the_top_on_the_structures_mesh": 0.0, "parting_C1–H2_Å": 1.56, "bonded": "C to 1 Al; H to 1 Al"}, "after": {"eV_against_the_top_on_the_structures_mesh": -1.19, "parting_C1–H2_Å": 2.71, "bonded": "C to 1 Al; H to 1 Ru"}}, "at_the_top": {"bonds_to_the_slab_Å": {"C1–Al(s)": [2.28], "H2–Al(s)": [1.75]}, "own_bonds_Å": {"C1–C4": 1.52, "C4–C7": 1.53, "C7–C10": 1.53, "C10–C13": 1.53, "C1–C16": 1.52, "C13–C16": 1.53}, "bader_charge_e": -0.67, "bader_charges_e": {"C1": -0.37, "C4": 0.02, "C7": 0.05, "C10": 0.05, "C13": 0.05, "C16": 0.02}, "work_function_eV": {"clean": 3.36, "with_it": 3.1}, "largest_move_of_a_slab_atom_Å": 0.16, "wavenumbers_cm-1": "1307i 35 41 58 107 150 156 208 315 391 428 452 576 774 798 804 829 850 887 908 922 994 1015 1038 1054 1082 1131 1153 1234 1237 1250 1264 1297 1305 1315 1328 1335 1418 1420 1430 1436 1445 1536 2767 2777 2854 2907 2912 2916 2928 2933 2957 2959 2967", "structure_Å": "C1 0.00 0.00 2.28; H2 -0.79 -0.16 0.95; H3 1.08 0.20 2.48; C4 -0.83 1.13 2.87; H5 -0.44 2.11 2.52; H6 -1.87 1.05 2.49; C7 -0.89 1.12 4.40; H8 0.12 1.35 4.80; H9 -1.56 1.91 4.76; C10 -1.33 -0.25 4.93; H11 -1.35 -0.25 6.03; H12 -2.37 -0.44 4.60; C13 -0.42 -1.36 4.40; H14 -0.76 -2.34 4.77; H15 0.60 -1.21 4.80; C16 -0.37 -1.36 2.87; H17 0.34 -2.13 2.51; H18 -1.38 -1.65 2.49; Al(s) 0.72 0.14 0.13"}}, "notes": ["In RPBE the reactant lies above the free molecule at this structure, so that method's rates here mean little.", "No barrier was sought between the gas and its adsorbed state."], "run_times": ["a search for a fragment's poses with the learned potential PET-MAD (102 atoms): 444 s on 16 vCPUs (AMD EPYC).", "a search for a step's saddles with the learned potential PET-MAD (102 atoms): 1,369 s on 16 vCPUs (AMD EPYC).", "rev-vdW-DF2 search for a saddle and its ends in our DFT code, with the learned potential PET-MAD choosing the steps (102 atoms): 1,113 s on 16 vCPUs (AMD EPYC).", "rev-vdW-DF2 relaxation of a slab in our DFT code (84 atoms): 28 s on 16 vCPUs (AMD EPYC).", "rev-vdW-DF2 single point on a slab in our DFT code, with a search for lower electronic states, 3 runs (84 to 102 atoms): 16 to 307 s each on 16 vCPUs (AMD EPYC).", "r²SCAN+rVV10 single point on a slab in our DFT code, with a search for lower electronic states, 2 runs (84 to 102 atoms): 105 to 150 s each on 16 vCPUs (AMD EPYC).", "optB88-vdW single point on a slab in our DFT code, with a search for lower electronic states, 2 runs (84 to 102 atoms): 30 to 76 s each on 16 vCPUs (AMD EPYC).", "RPBE single point on a slab in our DFT code, with a search for lower electronic states, 2 runs (84 to 102 atoms): 25 to 38 s each on 16 vCPUs (AMD EPYC).", "searches for saddles and their ends with a learned potential, and not DFT (102 atoms): 7 s on one shared H100.", "rev-vdW-DF2 force constants of an adsorbate by finite differences in our DFT code, 3 runs (102 atoms): 495 to 763 s each on 16 vCPUs (AMD EPYC)."]}